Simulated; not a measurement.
{"formula": "NaB13C2", "space_group": "Imma", "property": "spin–orbit splittings at the band edges", "method": {"name": "r²SCAN with spin–orbit coupling", "program": "dft", "known_error": "In our tests on 11 semiconductors with no atom heavier than tellurium, r²SCAN's split-off energies were typically 5% under the measured ones (in Carrier and Wei, arXiv:cond-mat/0403409), while its gaps are usually too narrow, and its spin splittings have had only one test against measurement (Sakano et al., arXiv:1205.3005)."}, "notes": ["The bands, and so the gap, were made self-consistent with spin–orbit coupling, with no atom moved.", "The crystal has an inversion, which with time reversal keeps every level twofold, so no band's spins are split.", "Coordinates of k are in the reciprocal axes of the conventional cell.", "The remaining notes are on the crystal's structure and ground state.", "The gap in r²SCAN is typically 20 to 30% too narrow, by our tests."], "values": {"r²SCAN_gap_without_the_coupling_eV": 2.75, "r²SCAN_gap_with_the_coupling_eV": 2.75, "valence_top_at": "zone-boundary point k = (0, 1, 0)", "conduction_bottom_at": "near k = (0.16, 0, 0.13)", "valence_spin_splitting_meV": 0, "valence_spin_splitting_coefficient_α_eV_Å": 0, "conduction_spin_splitting_meV": 0, "conduction_spin_splitting_coefficient_α_eV_Å": 0}, "structure": {"cell": {"a": 5.66, "b": 10.917, "c": 8.07}, "sites": [["Na", "4e", 0, 0.25, 0.1592], ["B", "4e", 0, 0.25, 0.8551], ["B", "8h", 0, 0.0744, 0.6756], ["B", "8h", 0, 0.1661, 0.4855], ["B", "16j", 0.1608, 0.0664, 0.3407], ["B", "16j", 0.2465, 0.0717, 0.9487], ["C", "8h", 0, 0.1205, 0.8686]], "relaxed_in": "r²SCAN", "starting_structure": "a guess, made by putting other elements into another crystal's structure, and relaxing or resizing it with learned potentials"}, "ground_state": {"method": "r²SCAN", "program": "dft", "energy_above_hull_meV_per_atom": 0, "magnetic_order": "none"}, "notes_on_the_results": {"notes": ["Without the coupling, neither edge is a threefold level that lies clear of the other bands, so no split-off energy is given."]}, "run_times": {"this_property": ["r²SCAN+SOC single point with band energies (32 atoms, 45 k-points, with a search for the band edges over many further k-points): 17 s on 16 vCPUs (AMD EPYC)."]}}